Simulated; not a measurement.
{"formula": "Ge4Te3Se", "space_group": "P2/c", "property": "refractive index and optical absorption", "method": {"name": "r²SCAN+rVV10 by independent particles, moved to HSE06's gap, without excitons, local fields, phonons or spin–orbit coupling", "program": "dft", "known_error": "In our tests on 54 crystals with direct gaps over 1.2 eV, it missed the refractive index measured below the gap by 3% on average, while Abbe numbers were about a quarter too high, and absorption near the edge was often only half the measured."}, "notes": ["If p, d or f levels of Te form a band edge, spin–orbit coupling mixes them, which can shrink the spread between polarisations.", "Coordinates of k are in the reciprocal axes of the conventional cell."], "caution": "Some of these results are doubtful; see the notes after them.", "structure": {"cell": {"a": 7.178, "b": 8.523, "c": 7.197, "beta": 109.95}, "sites": [["Ge", "4g", 0.2473, 0.1483, 0.4917], ["Ge", "4g", 0.2679, 0.3413, 0.0157], ["Te", "2e", 0, 0.3722, 0.25], ["Te", "2e", 0, 0.8774, 0.25], ["Te", "2f", 0.5, 0.6231, 0.25], ["Se", "2f", 0.5, 0.1377, 0.25]], "relaxed_in": "r²SCAN+rVV10", "starting_structure": "a calculated one from the Alexandria database"}, "values": {"refractive_index_at_long_wavelengths": 6.56, "electronic_permittivity": 43.1, "refractive_index_at_589_nm": 4.45, "refractive_index_at_589_nm_by_polarisation": {"at 35° from a": 3.61, "at 55° from c": 4.75, "along b": 5.19}, "birefringence_at_long_wavelengths": 1.752, "birefringence_at_589_nm": 1.579, "abbe_number": null, "onset_of_direct_absorption_at_1_per_μm_eV": 0.72, "onset_above_band_gap_eV": 0.13, "onset_of_direct_absorption_at_10_per_μm_eV": 0.98, "direct_absorption_at_589_nm_per_μm": 140, "efficiency_of_an_ideal_solar_cell_0.5_μm_thick_by_direct_absorption_percent": 17.3}, "ground_state": {"method": "r²SCAN+rVV10", "program": "dft", "energy_above_hull_meV_per_atom": 60, "magnetic_order": "none"}, "notes_on_the_results": {"notes": ["Every transition is moved up by 0.27 eV, which makes the least direct gap 0.67 eV, as in HSE06. The band gap in HSE06 is 0.59 eV, and without phonons nothing is absorbed between the two.", "The transition across r²SCAN+rVV10's least direct gap, at a point near k = (0.42, 0, −0.41), is allowed: its Kane energy 2|p|²/m is 2.81 eV, as a mean over polarisations.", "Some polarisation reaches 1 per μm at 0.68 eV, and at 0.87 eV all of them do, a spread of 0.19 eV. The first polarisation lies at 34° from c and the last along b, 90° apart.", "Up to 8 eV, the mean ε₂, smoothed, has peaks of 81 at 1.8 eV and 5.1 at 7.3 eV.", "Light of 589 nm lies above the direct gap, so the index there is the real part of a complex one, which we haven't tested and which can change fast with the wavelength. The mean index doesn't rise from 656 nm to 486, where it is 6.11 and 3.10, so it has no Abbe number.", "Sunlight (AM1.5G) offers 63.0 mA/cm² above the band gap of 0.59 eV, of which a film 500 nm thick on a mirror, with no reflection at its front, absorbs 59.3 by direct transitions. With only the radiative loss of a perfect absorber with that gap, a film's efficiency would be 17.3%.", "Spin–orbit coupling, which is left out, narrows the least direct gap by 0.07 eV, and may move the onsets by as much.", "The onsets share the error of HSE06's gap. In our tests on 27 semiconductors to which it gave under 1 eV, HSE06 missed the measured gap by 0.2 eV on average.", "The remaining notes are on the crystal's structure and ground state.", "In r²SCAN+rVV10, a gap as narrow as this crystal's is often half the real one, or less."]}, "run_times": {"this_property": ["HSE06 single point with band energies (16 atoms, 40 k-points, bands at 9 k-points): 51 s on 32 vCPUs (AMD EPYC).", "r²SCAN+rVV10 single point with independent-particle optics, 2 runs (16 atoms, 72 k-points): 45 s (1 k-point for the optics, 21 empty bands) and 70 min (75 empty bands) on 4 vCPUs.", "Together these used 5.2 vCPU-hours."]}}